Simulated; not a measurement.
{"material": "amorphous SiO₂/largely crystalline HfO₂ with an oxide layer of 50% Nd and 50% W", "family": "dipole layers between amorphous silica and largely crystalline hafnia", "design": {"dopant": "W", "codopant": "Nd", "share": 50}, "added_cations_1e14_per_cm2": {"Nd": 3.63, "W": 3.63}, "method": "Learned potentials made this structure. NEP89 quenched the two films, and PET-MAD relaxed them, and then, with every mass set to 25 u, melted the middle of the stack at 5000 K, held it at 3200 K for 4.5 ps, cooled it to 1400 K in 9 ps and then to 100 K, and relaxed it. r²SCAN in our DFT code at 500 eV (PAW, Γ point, dipole correction) then relaxed it for up to 12 steps, towards 0.12 eV/Å. Atoms tagged 0 stayed where the potentials put them, and those tagged 2 moved as one body. The undoped stacks' and crystalline oxides' values were calculated beforehand in our DFT code, with the same PAW files. A threshold shift is the vacuum step of a blank, which is the same stack with a layer of HfO₂, less this stack's. The learned potential is poor for open 4f shells, so it melted La in place of Nd, and only the DFT relaxation tells the two apart. There Nd is trivalent, with its 4f electrons held in the core, so their levels are left out of the gap.", "check_against_measurements": "This method missed its check: for six elements, differences between mean shifts were 0.32 V off, where 0.25 was allowed and predicting no change gives 0.44. That supports a large change's direction, and not its size. The other quantities are unchecked. No measured shift was compared for Nd. No measured shift was compared for W.", "limits": "There is no silicon channel, gate metal or fixed charge, and the layer was put at the interface by hand. The potentials have no explicit long-range electrostatics. PET-MAD's energies favour large dipoles more than r²SCAN's do, so it probably exaggerates differences between layers. The slab's free faces can set its gap. The melt's height is fixed by an assumed volume for each oxide, which the added thickness mostly repeats.", "note": "This is one small glass. Its step scatters from glass to glass by 0.6 to 1.2 V, depending on the layer, so only the mean of many is a prediction. A state's shares are as our DFT code divides it among the atoms, and another division would give other shares.", "caution": "Some of these results are doubtful; see the notes after them.", "zero_of_the_shifts": "The blank only adds HfO₂ to HfO₂, which should shift nothing, yet its vacuum step lies 0.26 ± 0.05 V from that of the stack with no layer, for an unknown cause. So the zero of these shifts is unsure by about that much, and those from the blank were mostly more negative than the measured ones.", "threshold_shift_of_all_cells_V": {"mean": -0.322, "standard_error": 0.081, "cells": 128, "mean_from_the_stack_with_no_layer": -0.058}, "r2SCAN": {"vacuum_step_hafnia_less_silica_eV": -1.438, "slab_gap_eV": 3.703, "highest_filled_state_shares": {"O": 0.96, "Si": 0.0, "Hf": 0.04, "W": 0.0, "Nd": 0.0}, "lowest_empty_state_shares": {"O": 0.39, "Si": 0.0, "Hf": 0.02, "W": 0.57, "Nd": 0.02}, "threshold_shift_V": 0.024, "largest_force_left_eV_per_angstrom": 0.176, "dopants": {"Nd": {"effective_coordination_number": 5.13, "oxygen_bond_angstrom": 2.366, "share_of_its_oxygens_on_Si": 0.25, "share_of_its_oxygens_on_Hf": 0.3}, "W": {"effective_coordination_number": 4.19, "oxygen_bond_angstrom": 1.807, "share_of_its_oxygens_on_Si": 0.0, "share_of_its_oxygens_on_Hf": 0.41}}, "Si_O_Si_bridges": 46, "oxygens_on_one_Si": 4, "O_O_bonds": 0}, "structure_from_the_learned_potentials": {"cell_angstrom": [10.5, 10.5, 30.0], "elements": "O O O O O Si Si O Si Si Si O Si Si O O O Si O Si Si O O Si Si Si O O O O O Si O O O O O O O O Si O O O Si O O O O O O O O Si O O O Si Si O Si Si Si O Si O Si O O O O O Hf O O O Hf O Hf O O O O O O O Hf O O O Hf Hf O O O O Hf O O O O O O Hf Hf O Hf O Hf O O Hf O O Hf Hf O O Hf O Hf O Hf O Hf O Hf O O Hf O Hf O O Hf O O O O O O O Hf Hf O O O W O W O O Nd O O O Nd O O O O W O Nd O W O O Nd O", "tags": "10101100000011110010110100110001001100111010000101011100101101001011011021122222121211221221222121211111111222211122211221121112221212122121121111111111111111111111111111", "positions_angstrom": [[9.807, 7.336, 10.53], [6.463, 9.793, 5.186], [8.325, 5.877, 12.158], [7.145, 3.904, 5.566], [5.796, 4.985, 12.462], [9.328, 0.772, 8.943], [5.062, 9.721, 6.024], [4.737, 3.018, 6.11], [2.286, 0.317, 6.103], [1.471, 7.931, 7.372], [6.609, 5.971, 8.459], [3.157, 4.156, 7.84], [2.131, 5.606, 11.744], [9.643, 5.86, 11.214], [1.232, 8.144, 8.956], [3.101, 4.56, 12.506], [5.326, 6.929, 8.084], [5.747, 4.28, 6.301], [2.522, 7.066, 12.28], [3.699, 2.698, 7.299], [0.217, 8.622, 10.117], [4.779, 3.342, 10.84], [3.79, 0.089, 5.467], [4.601, 3.882, 12.369], [8.681, 3.822, 6.134], [6.807, 9.943, 8.453], [9.834, 9.913, 9.678], [3.772, 8.786, 10.858], [4.597, 8.189, 5.914], [6.177, 4.528, 7.852], [0.676, 4.201, 8.478], [4.004, 2.199, 10.03], [8.748, 3.639, 7.754], [8.982, 10.395, 5.246], [0.516, 5.431, 11.988], [6.708, 5.941, 10.068], [1.889, 9.407, 6.815], [8.011, 6.479, 7.738], [9.776, 2.158, 9.662], [7.699, 0.733, 8.897], [2.154, 4.158, 9.124], [4.516, 2.015, 8.518], [4.061, 4.183, 19.185], [9.978, 0.842, 7.463], [9.97, 1.032, 5.847], [5.452, 10.163, 7.563], [8.366, 7.775, 5.424], [2.448, 2.742, 9.923], [2.732, 6.909, 7.12], [1.104, 9.082, 11.389], [0.962, 0.732, 5.239], [2.854, 9.584, 13.238], [4.24, 0.775, 10.736], [2.575, 8.655, 11.973], [9.45, 2.54, 5.487], [2.49, 1.681, 6.977], [6.252, 7.479, 12.183], [7.912, 9.303, 5.765], [4.991, 9.837, 10.868], [6.165, 9.385, 9.836], [9.066, 6.73, 6.478], [6.763, 6.032, 11.696], [4.341, 6.862, 6.775], [4.889, 5.607, 5.87], [6.455, 8.75, 13.16], [9.337, 5.275, 5.796], [9.743, 3.656, 9.02], [0.016, 5.94, 17.316], [0.046, 7.358, 6.808], [2.37, 5.408, 10.131], [9.287, 4.722, 10.122], [7.828, 9.237, 7.398], [9.627, 9.401, 23.274], [9.391, 9.396, 21.114], [5.805, 5.8, 17.303], [0.24, 0.651, 22.995], [6.958, 7.651, 24.365], [5.807, 2.401, 24.805], [4.367, 2.399, 23.285], [2.999, 9.392, 24.747], [6.85, 9.472, 20.951], [0.555, 5.901, 24.81], [1.594, 2.185, 20.541], [5.807, 5.904, 24.805], [7.976, 9.701, 16.347], [9.362, 2.475, 21.097], [6.959, 4.152, 24.37], [2.998, 5.896, 24.758], [4.124, 9.326, 21.109], [0.24, 4.149, 22.998], [9.624, 2.401, 23.277], [2.768, 7.628, 20.62], [2.962, 0.649, 22.8], [5.487, 4.149, 22.989], [2.998, 2.392, 24.764], [7.121, 0.242, 18.864], [9.626, 5.901, 23.273], [4.038, 2.458, 21.168], [0.555, 2.398, 24.814], [1.253, 4.234, 19.215], [6.854, 2.259, 20.693], [0.64, 2.326, 17.308], [5.407, 9.835, 17.284], [5.285, 2.545, 19.39], [0.122, 5.915, 19.493], [8.34, 1.78, 16.943], [0.142, 9.28, 19.366], [5.488, 7.647, 22.979], [4.37, 5.897, 23.284], [2.965, 7.637, 22.799], [8.246, 2.405, 24.742], [7.937, 7.687, 20.69], [6.607, 7.702, 19.105], [4.096, 5.933, 21.072], [1.707, 7.646, 24.384], [1.705, 4.146, 24.39], [8.215, 4.151, 22.786], [6.48, 1.031, 15.036], [5.428, 5.951, 19.372], [8.215, 0.655, 22.785], [6.956, 0.652, 24.368], [9.351, 5.81, 21.121], [2.854, 0.598, 20.691], [8.246, 9.402, 24.735], [2.705, 4.17, 20.672], [9.745, 0.652, 19.267], [8.151, 0.618, 20.665], [2.962, 4.139, 22.806], [0.556, 9.399, 24.812], [4.372, 9.397, 23.276], [1.603, 9.417, 20.776], [1.707, 0.647, 24.386], [0.116, 8.986, 17.19], [0.243, 7.652, 22.99], [7.942, 4.153, 20.718], [5.807, 9.401, 24.798], [8.247, 5.905, 24.737], [3.379, 1.713, 16.498], [8.217, 7.649, 22.783], [5.912, 2.228, 17.485], [6.835, 5.935, 20.907], [5.485, 0.651, 22.983], [0.023, 2.586, 19.324], [5.452, 9.396, 19.428], [7.646, 3.756, 14.682], [6.582, 4.204, 19.191], [7.274, 2.183, 12.3], [0.839, 7.388, 16.641], [2.6, 7.294, 16.432], [7.619, 2.117, 13.97], [1.416, 0.169, 15.469], [4.672, 2.694, 13.448], [7.438, 4.081, 17.009], [9.368, 7.65, 19.279], [1.387, 7.542, 18.983], [9.18, 4.162, 19.048], [4.161, 0.628, 14.205], [1.882, 0.113, 18.517], [5.687, 9.988, 12.345], [7.994, 9.081, 13.406], [4.128, 7.698, 19.05], [7.022, 0.561, 16.996], [4.372, 0.701, 19.367], [4.939, 7.711, 16.428], [5.554, 8.655, 14.497], [1.834, 1.046, 16.94], [1.581, 5.963, 20.958], [9.241, 1.412, 14.109], [9.695, 9.641, 14.673], [0.252, 7.477, 14.987]]}, "structure_after_r2SCAN": {"cell_angstrom": [10.5, 10.5, 30.0], "elements": "O O O O O Si Si O Si Si Si O Si Si O O O Si O Si Si O O Si Si Si O O O O O Si O O O O O O O O Si O O O Si O O O O O O O O Si O O O Si Si O Si Si Si O Si O Si O O O O O Hf O O O Hf O Hf O O O O O O O Hf O O O Hf Hf O O O O Hf O O O O O O Hf Hf O Hf O Hf O O Hf O O Hf Hf O O Hf O Hf O Hf O Hf O Hf O O Hf O Hf O O Hf O O O O O O O Hf Hf O O O W O W O O Nd O O O Nd O O O O W O Nd O W O O Nd O", "tags": "10101100000011110010110100110001001100111010000101011100101101001011011021122222121211221221222121211111111222211122211221121112221212122121121111111111111111111111111111", "positions_angstrom": [[9.85, 7.348, 10.573], [6.463, 9.793, 5.186], [8.366, 5.839, 12.164], [7.145, 3.904, 5.566], [5.809, 5.016, 12.461], [9.339, 0.773, 8.951], [5.062, 9.721, 6.024], [4.737, 3.018, 6.11], [2.286, 0.317, 6.103], [1.471, 7.931, 7.372], [6.609, 5.971, 8.459], [3.157, 4.156, 7.84], [2.165, 5.608, 11.738], [9.681, 5.852, 11.22], [1.25, 8.165, 8.967], [3.142, 4.578, 12.5], [5.326, 6.929, 8.084], [5.747, 4.28, 6.301], [2.548, 7.078, 12.265], [3.699, 2.698, 7.299], [0.248, 8.633, 10.141], [4.807, 3.354, 10.818], [3.79, 0.089, 5.467], [4.635, 3.883, 12.354], [8.681, 3.822, 6.134], [6.807, 9.943, 8.453], [9.872, 9.934, 9.715], [3.826, 8.784, 10.869], [4.597, 8.189, 5.914], [6.177, 4.528, 7.852], [0.676, 4.201, 8.478], [4.026, 2.2, 10.034], [8.748, 3.639, 7.754], [8.982, 10.395, 5.246], [0.552, 5.419, 11.994], [6.732, 5.946, 10.067], [1.889, 9.407, 6.815], [8.011, 6.479, 7.738], [9.784, 2.164, 9.664], [7.708, 0.722, 8.915], [2.157, 4.148, 9.125], [4.516, 2.015, 8.518], [4.891, 4.282, 19.1], [9.978, 0.842, 7.463], [9.97, 1.032, 5.847], [5.452, 10.163, 7.563], [8.366, 7.775, 5.424], [2.464, 2.734, 9.928], [2.732, 6.909, 7.12], [1.123, 9.094, 11.455], [0.962, 0.732, 5.239], [2.941, 9.633, 13.228], [4.303, 0.768, 10.726], [2.648, 8.67, 11.999], [9.45, 2.54, 5.487], [2.49, 1.681, 6.977], [6.391, 7.507, 12.186], [7.912, 9.303, 5.765], [5.051, 9.826, 10.84], [6.188, 9.322, 9.801], [9.066, 6.73, 6.478], [6.809, 6.03, 11.694], [4.341, 6.862, 6.775], [4.889, 5.607, 5.87], [6.759, 8.819, 13.058], [9.337, 5.275, 5.796], [9.744, 3.658, 9.016], [0.838, 6.124, 17.222], [0.046, 7.358, 6.808], [2.377, 5.403, 10.124], [9.31, 4.74, 10.11], [7.828, 9.237, 7.398], [10.497, 9.513, 23.195], [10.249, 9.516, 21.055], [6.59, 5.947, 17.218], [1.11, 0.763, 22.915], [7.828, 7.762, 24.286], [6.677, 2.513, 24.725], [5.238, 2.511, 23.205], [3.869, 9.504, 24.667], [7.719, 9.616, 20.841], [1.425, 6.013, 24.731], [2.472, 2.29, 20.445], [6.678, 6.016, 24.725], [8.797, 9.956, 15.954], [10.231, 2.605, 21.026], [7.829, 4.264, 24.291], [3.868, 6.008, 24.679], [5.007, 9.432, 21.02], [1.11, 4.261, 22.918], [10.494, 2.513, 23.198], [3.629, 7.75, 20.538], [3.832, 0.761, 22.72], [6.357, 4.261, 22.909], [3.869, 2.503, 24.684], [7.998, 0.342, 18.692], [10.496, 6.013, 23.194], [4.919, 2.563, 21.09], [1.425, 2.51, 24.735], [2.091, 4.355, 19.16], [7.721, 2.357, 20.57], [1.487, 2.489, 17.257], [6.301, 9.826, 17.203], [6.121, 2.648, 19.29], [0.993, 6.053, 19.415], [9.078, 1.933, 16.722], [0.988, 9.386, 19.345], [6.359, 7.759, 22.9], [5.24, 6.009, 23.204], [3.835, 7.749, 22.719], [9.116, 2.517, 24.663], [8.779, 7.795, 20.627], [7.449, 7.794, 19.075], [4.966, 6.055, 20.986], [2.577, 7.758, 24.304], [2.576, 4.258, 24.311], [9.085, 4.263, 22.706], [6.968, 1.145, 14.941], [6.284, 6.061, 19.298], [9.085, 0.767, 22.706], [7.826, 0.764, 24.288], [10.228, 5.89, 21.044], [3.723, 0.707, 20.626], [9.116, 9.514, 24.656], [3.557, 4.28, 20.592], [10.585, 0.78, 19.19], [9.001, 0.732, 20.557], [3.833, 4.251, 22.727], [1.426, 9.511, 24.732], [5.242, 9.509, 23.197], [2.479, 9.559, 20.738], [2.578, 0.759, 24.306], [0.776, 9.077, 17.235], [1.113, 7.764, 22.91], [8.804, 4.264, 20.625], [6.677, 9.513, 24.718], [9.117, 6.017, 24.658], [3.976, 1.392, 16.21], [9.087, 7.761, 22.703], [6.693, 2.349, 17.376], [7.7, 6.027, 20.84], [6.355, 0.763, 22.903], [0.874, 2.714, 19.258], [6.323, 9.508, 19.314], [8.162, 3.84, 14.64], [7.405, 4.316, 19.114], [7.419, 2.376, 12.296], [1.436, 7.621, 16.437], [3.208, 7.685, 16.195], [8.065, 2.229, 13.869], [1.588, 0.272, 15.408], [4.694, 2.672, 13.386], [8.188, 4.176, 16.944], [10.203, 7.746, 19.245], [2.226, 7.685, 18.991], [10.001, 4.255, 18.926], [4.613, 0.554, 14.056], [2.599, 0.126, 18.378], [5.879, 10.009, 12.246], [8.314, 9.149, 13.124], [4.963, 7.812, 18.92], [7.809, 0.653, 16.817], [5.195, 0.799, 19.25], [5.519, 7.789, 16.429], [5.951, 8.848, 14.458], [2.369, 1.012, 16.799], [2.454, 6.069, 20.895], [9.673, 1.474, 13.706], [10.279, 9.756, 13.984], [0.671, 7.708, 14.847]]}, "notes_on_the_results": {"known_limit": "Where our DFT code holds a lanthanide's 4f shell in the core, it uses pslibrary's PAW files with an added f projector. That projector was set by agreement with VASP, so a repeat in VASP isn't wholly independent. "}, "run_times": ["melt and quench of 2 cells with the learned potential PET-MAD, 64 runs (170 atoms): 2,180 to 5,684 s each on 4 vCPUs (AMD EPYC, Intel Xeon).", "r²SCAN relaxation in our DFT code, 128 runs (170 atoms): 143 to 1,262 s each on 16 vCPUs (AMD EPYC, Intel Xeon).", "HSE06 single point in our DFT code, 4 runs (170 atoms): 430 to 771 s each on 16 vCPUs (AMD EPYC, Intel Xeon)."]}